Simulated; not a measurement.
{"formula": "YbIn3", "space_group": "Pm-3m", "property": "the elastic constants, and the bulk, shear and Young's moduli, in HSE06", "method": {"name": "small strains in HSE06, starting from the crystal as relaxed in HSE06", "program": "dft", "run_in": "HSE06", "as_run": ["The DFT code strained the relaxed crystal in HSE06. Its stresses are corrected for a coarse k-mesh by runs of r²SCAN. r²SCAN has next to no gap there, so a second coarse mesh checks that correction."], "in_general": "The crystal is relaxed in HSE06, with D3 dispersion if its ground state is in HSE06+D3 or has layers, chains or molecules, and strained slightly along each independent direction, in its magnetic order. Each cell's atoms are relaxed on a coarse k-mesh, and r²SCAN's change of stress on a fine one corrects for that, except in magnetic, correlated or nearly gapless insulators. The moduli are Hill's means at 0 K. The DFT code relaxes the crystal and each strained cell's atoms, and gives the stresses. Our own scripts combine them and fit the constants."}, "values": {"bulk_modulus_in_HSE06_in_GPa": 40, "shear_modulus_in_HSE06_in_GPa": 27, "Young's_modulus_in_HSE06_in_GPa": 66}, "structure": {"cell": {"a": 4.682}, "sites": [["Yb", "1a", 0, 0, 0], ["In", "3c", 0, 0.5, 0.5]], "relaxed_in": "HSE06", "starting_structure": "a measured one from the Crystallography Open Database"}, "notes_on_the_results": {"notes": ["The DFT code strained the relaxed crystal in HSE06. Its stresses are corrected for a coarse k-mesh by runs of r²SCAN. r²SCAN has next to no gap there, so a second coarse mesh checks that correction.", "Elastic constants in GPa (atoms relaxed under strains of about 2%): C₁₁ = 69.0, C₁₂ = 25.1, C₄₄ = 31.2.", "A polycrystal, by Hill's mean: bulk modulus 39.7 GPa, shear modulus 27.1 GPa, Young's modulus 66.3 GPa, Poisson's ratio 0.22.", "With 500 k-points on the coarse mesh in place of 256, the bulk and shear moduli are 40.0 and 28.6 GPa, and single strains' stiffnesses move by up to 8%.", "Held at HSE06's lattice and not its own, and with its atoms relaxed, r²SCAN gives a bulk modulus of 39.8 GPa and a shear modulus of 26.9 GPa."], "on_the_method": {"caveats": ["With 500 k-points on the coarse mesh in place of 256, the bulk and shear moduli are 40.0 and 28.6 GPa, and single strains' stiffnesses move by up to 8%."]}}, "run_times": {"this_calculation": ["r²SCAN relaxation in a fixed cell for the elastic constants, 3 runs (4 atoms, 16×16×16 k-mesh, 1 step): 14 to 49 s each on 16 vCPUs (Intel Xeon), summing to 1.8 min.", "HSE06 relaxation in a fixed cell for the elastic constants, 2 runs (4 atoms, 256 k-points, 1 step): 32 to 53 s each on 16 vCPUs (AMD EPYC).", "r²SCAN single point for the elastic constants, 4 runs (4 atoms): from 6 s (256 k-points) to 9 s (500 k-points) on 4 vCPUs (AMD EPYC), summing to 30 s.", "r²SCAN single point for the elastic constants, 2 runs (4 atoms, 16×16×16 k-mesh): 13 to 25 s each on 16 vCPUs (AMD EPYC).", "HSE06 single point for the elastic constants, 2 runs (4 atoms, 500 k-points): 68 s to 2.2 min each on 16 vCPUs.", "Together these used 1.9 vCPU-hours."]}}